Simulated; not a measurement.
{"formula": "In2Bi", "space_group": "I4/mmm", "property": "optical response and colour of a metal", "method": {"name": "r²SCAN+rVV10", "program": "dft", "known_error": "In our tests on 21 metals, its reflectance near 633 nm missed the measured one by 4 percentage points in the median, but by 19 to 28 in copper, TiN and AuAl₂, and in an earlier test by 38 in VN."}, "notes": ["The spectrum is that of independent particles, without local fields or spin–orbit coupling. The free electrons' damping isn't calculated, but taken as 0.1 eV. The transitions between bands are smeared by 0.1 eV, and their lifetimes, which would smooth peaks and dips, are left out.", "A reflectance is a flat surface's at normal incidence, and the colour is that of its mirror reflection in daylight. They and ε are means over polarisations. The film is free-standing and has that mean ε, and the sunlight is AM1.5G. The sphere is far smaller than the wavelength, and a value for a range is a mean over photon energy. The dip is the lowest clear local minimum from 390 to 750 nm, and its place is only rough.", "The lowest plasmon is taken as the first energy at which ε₁ rises through zero with an ε₂ under 2, or under 5 if that zero is sharp. The strongest peak of energy loss can lie far higher. Over 8 eV ε₁ often grazes zero, so the plasmon can be many eV wide, and another zero could have counted. Its energy hasn't been tested against measurement."], "caution": "The crystal's structure or ground state is in some doubt; see the notes after the results.", "values": {"unscreened_plasma_energy_of_free_electrons_eV": 8.71, "least_unscreened_plasma_energy_over_polarisations_eV": 8.3, "polarisation_of_plasmon_and_onset": "along c", "lowest_plasmon_eV": 11.39, "interband_onset_eV": null, "reflectance_percent": {"450 nm": 74, "550 nm": 77, "633 nm": 78, "650 nm": 78}, "permittivity_at_633_nm": {"ε1": -25, "ε2": 23}, "dip_in_reflectance": {"wavelength_nm": 460, "reflectance_percent": 73}, "interband_ε2": {"0.5 eV": 67, "0.75 eV": 66, "1 eV": 55, "1.25 eV": 44, "1.5 eV": 28, "2 eV": 22, "3 eV": 12, "5 eV": 2.2}, "plasmonic_quality_−ε1/ε2_at_633_nm": 1.1, "colour_CIELAB": {"L*": 90, "a*": 0, "b*": 1, "C*": 1}, "sunlight_absorbed_by_an_opaque_piece_percent": 18, "daylight_through_a_10_nm_film_percent": 15, "width_of_hyperbolic_range_eV": 0.0, "absorption_of_a_small_sphere_in_water_um2_per_um3": {"400 to 700 nm": 8.0, "700 to 1350 nm": 1.8}, "mean_interband_ε2_from_800_to_2500_nm": 52}, "structure": {"cell": {"a": 4.123, "c": 9.899}, "sites": [["In", "4e", 0, 0, 0.3353], ["Bi", "2a", 0, 0, 0]], "relaxed_in": "r²SCAN+rVV10", "starting_structure": "a calculated one from the Alexandria database"}, "ground_state": {"method": "r²SCAN+rVV10", "program": "dft", "energy_above_hull_meV_per_atom": 85, "magnetic_order": "none"}, "notes_on_the_results": {"notes": ["The free electrons' plasma energy is 8.71 eV (8.3 across c and 9.5 along c). The plasmon is given for light polarised along c, where the crystal conducts best. With the transitions between bands, the lowest plasmon lies at 11.39 eV, where that polarisation's ε₁ rises through zero and ε₂, with the free electrons' part, is 0.28.", "For light polarised along c, the ε₂ of the transitions between bands is already over 1 at 0.3 eV, the lowest energy that is looked at, so no onset is given. A clear window, in which it stays under 1 just above the plasmon, is looked for only where the plasmon lies under 5 eV.", "At 633 nm, depending on the polarisation, it reflects 75% across c and 83% along c, a contrast of 7 points by the unrounded values.", "The absorption of a small sphere of it in water has no strong, clear peak between 0.5 and 5 eV, but rises to 123 μm² per μm³ by 5 eV. The sphere's plasmon needs ε₁ near −3.5 and a small ε₂.", "The remaining notes are on the crystal's structure and ground state.", "Another structure of this formula, one from the Materials Project in space group P6_3/mmc, lies 36 meV per atom below the crystal."]}, "run_times": {"this_property": ["r²SCAN+rVV10 single point with independent-particle optics (3 atoms, 864 k-points, 47 bands, k·p interpolation between the k-points): 50 s on 4 vCPUs (Intel Xeon)."]}}